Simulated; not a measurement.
{"formula": "Li3Cu2Ge2", "space_group": "R-3m", "property": "relaxed structure and formation energy", "method": {"name": "r²SCAN", "program": "dft", "known_error": "On alloys and other crystals with few anions or none in our tests, it missed measured formation enthalpies by 0.05 eV per atom and volumes by 1.5% on average. Its competing phases and elements may have used any of our builds. Put on one zero, their energies agreed within 0.13 meV per atom in nine of ten, but about one magnetic run in fifty ended in another state."}, "notes": ["A learned potential took the relaxation's first steps, and DFT finished it. No distortion of lower symmetry was looked for, except any that an order of spins or orbitals brings, so the crystal may be unstable against one.", "The hull is built from a list of measured and predicted phases of these elements, in the same method. Most of those were relaxed by a learned potential and then loosely by DFT, which in a few left the potential's cell as it was.", "In our tests the cohesive energies of 22 transition metals missed by 0.4 eV per atom on average, and a compound carries its elements' errors in proportion.", "The states at the Fermi level are averaged over about 0.1 eV.", "A label such as Li1 counts that element's sites, in the structure's order.", "The formation energy is relative to bcc Li, fcc Cu and diamond Ge.", "Our list of phases has no other structure of this formula, so none was compared."], "values": {"formation_energy_eV_per_atom": -0.284, "energy_above_hull_meV_per_atom": 7, "cohesive_energy_eV_per_atom": 3.18, "band_gap_eV": 0.0, "states_at_fermi_level_per_eV_per_atom": 0.23, "unenhanced_sommerfeld_coefficient_mJ_per_K2_per_mol_of_atoms": 0.55, "density_g_per_cm3": 5.16, "volume_Å3_per_atom": 13.47, "magnetic_order": "none", "dimensions_of_bonding": 3, "is_polar": false, "nearest_neighbours_Å": {"Cu–Ge": 2.45, "Li–Cu": 2.55, "Li–Li": 2.6}, "neighbours": {"Li1": "2 Li at 2.64 Å, 6 Cu at 2.64 Å and 6 Ge at 2.86 Å", "Li2": "4 Cu (1 at 2.55 and 3 at 2.87 Å), 4 Li (3 at 2.60 and 1 at 2.64 Å) and 3 Ge at 2.65 Å", "Cu": "4 Ge (3 at 2.45 and 1 at 2.61 Å) and 7 Li (1 at 2.55, 3 at 2.64 and 3 at 2.87 Å)", "Ge": "4 Cu (3 at 2.45 and 1 at 2.61 Å) and 6 Li (3 at 2.65 and 3 at 2.86 Å) [3 more Li at 3.19 Å]"}, "shortest_distances_of_other_pairs_Å": {"Ge–Ge": 3.19, "Cu–Cu": 3.23}, "lowest_mixture_of_other_formulas": [{"formula": "Li2CuGe", "space_group": "F-43m", "share_of_atoms": 0.571, "formation_energy_eV_per_atom": -0.328, "structure_is_from": "the Materials Project"}, {"formula": "Li2CuGe2", "space_group": "I4_1/amd", "share_of_atoms": 0.357, "formation_energy_eV_per_atom": -0.289, "structure_is_by_analogy": true}, {"formula": "Cu", "share_of_atoms": 0.071}], "energy_above_that_mixture_meV_per_atom": 7}, "structure": {"cell": {"a": 4.171, "c": 18.777}, "sites": [["Li", "3a", 0, 0, 0], ["Li", "6c", 0, 0, 0.1404], ["Cu", "6c", 0, 0, 0.276], ["Ge", "6c", 0, 0, 0.415]], "relaxed_in": "r²SCAN", "before_relaxation": {"source": "a calculated one from the Alexandria database", "space_group": "R-3m", "cell": {"a": 4.215, "c": 18.808}, "sites": [["Li", "3a", 0, 0, 0], ["Li", "6c", 0, 0, 0.1412], ["Cu", "6c", 0, 0, 0.2769], ["Ge", "6c", 0, 0, 0.4171]]}}, "notes_on_the_results": {"notes": ["The relaxed crystal is itself among the listed phases, one from Alexandria.", "No moments survive from a start with parallel spins."]}, "run_times": {"relaxation_and_ground_state": ["The learned potential PET-MAD, first guess at the structure, which DFT may not use (7 atoms): 14 s on 4 vCPUs (AMD EPYC).", "r²SCAN single point, 4 runs (7 atoms): from 3 s (108 k-points, spin-polarised) to 6 s (1,323 k-points) on 4 vCPUs (AMD EPYC), summing to 16 s.", "r²SCAN relaxation (7 atoms, 450 k-points, 6 steps): 6 s on 4 vCPUs (AMD EPYC).", "r²SCAN relaxation (7 atoms, 1,323 k-points, 7 steps): 6 s on 16 vCPUs (AMD EPYC).", "r²SCAN single point with band energies (7 atoms, 500 k-points, bands at 264 k-points): 6 s on 4 vCPUs (AMD EPYC).", "Together these used 4.4 vCPU-minutes."]}}